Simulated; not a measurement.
{"formula": "LiAg2PS4", "space_group": "I-42m", "property": "point defect", "of": {"defect": "N on S's site"}, "method": {"name": "r²SCAN supercell at one k-point, searched from several starting structures in PBEsol, corrected for its size, and set against HSE06's band edges", "program": "VASP 6.6.1, with our DFT code for the band edges and the permittivity, and pydefect 0.10.1 for the correction", "known_error": "Twenty-four acceptors' levels were 0.26 eV from measured ones on average, and mostly too deep; formation energies were 0.5 eV off for Schottky and Frenkel pairs, nearly all in halides, and a like calculation of neutral oxygen vacancies was 0.8 eV off."}, "notes": ["Charges from +1 to −1 were calculated, in a supercell of 48 atoms whose images lie 10.4 Å apart. There, at one mean-value k-point, away from Γ, VASP relaxed eight defect structures with PBEsol, and then, with r²SCAN, the best at each charge that the defect held. A relaxation stops, often at its first step in the second functional, once it is predicted to gain under 4 meV more in the first or 8 meV in the second, and that gain is counted. One that runs out of steps may have up to 50 meV left. The size correction (after Kumagai and Oba) uses a static permittivity of 8.2 to 8.6 by axis.", "N₂ is taken as no richer than at 1000 K and 1 bar, and all else is at 0 K.", "The remaining notes are on the crystal's structure and ground state.", "r²SCAN puts Cu's and Ag's filled d levels too high, so such a compound's gap is typically 0.6 to 1.1 eV too narrow, and can close."], "caution": "Some of these results are doubtful; see the notes after them.", "values": {"host_band_gap_eV": 2.76, "stable_charges": [0, -1], "further_charges_may_be_stable": true, "transition_levels": [{"charges": "0/-1", "above_valence_band_eV": null, "below_conduction_band_eV": null}], "formation_energy_with_fermi_level_at_valence_band_top_eV": {"0": null, "-1": 3.29}, "formation_energy_with_fermi_level_in_mid_gap_eV": 1.91, "growth_for_these_energies": {"favours_the_defect": "most", "chemical_potentials_from_elements_at_0_K_eV": {"N": -1.03, "S": -0.29}, "in_equilibrium_with": ["the phases into which the crystal would decompose, in its place", "N₂ gas at 1000 K and 1 bar", "solid Ag₃PS₄ from the Materials Project", "solid Li₂AgPS₄ (structure by analogy)", "solid Ag₇PS₆ from the Materials Project", "solid Li₄P₂S₆"]}}, "structure": {"cell": {"a": 5.605, "c": 10.832}, "sites": [["Li", "2a", 0, 0, 0], ["Ag", "4d", 0, 0.5, 0.25], ["P", "2b", 0, 0, 0.5], ["S", "8i", 0.2147, 0.2147, 0.393]], "relaxed_in": "r²SCAN", "starting_structure": "a calculated one from the Open Quantum Materials Database"}, "ground_state": {"method": "r²SCAN", "program": "our DFT code", "energy_above_hull_meV_per_atom": 22, "magnetic_order": "none"}, "notes_on_the_results": {"notes": ["Aligned by the mean electrostatic potential, HSE06's valence-band top lies 0.50 eV below r²SCAN's, and its conduction-band bottom 0.26 eV above r²SCAN's, whose gap is 2.01 eV with the supercell's settings. Unless it is said below, a deep level stays put while those edges move, so its depth changes by that edge's shift.", "The level (0/−1) isn't settled: at a charge of 0, the search for a trapped hole found only one that has at most a quarter of its orbital on any one atom, and whose depth this method can't give. Such a carrier can still be a small polaron that one atom shares with its neighbours. By r²SCAN or r²SCAN+rVV10, with the self-interaction taken out, most that we examined had over two thirds of their orbital on seven atoms. Whatever that state's energy, the charges +1 and −1 cross 0.11 eV above the valence-band top and 2.65 eV below the conduction-band bottom, so the acceptor level is at least that deep.", "At a charge of −1, it has 1 P at 1.57 Å, 1 Li at 1.97 Å and 2 Ag at 2.23 Å, where S had 1 P at 2.06 Å, 2 Ag at 2.53 Å and 1 Li at 2.54 Å, and lies 0.3 Å off the site, and one Li atom has moved 0.7 Å towards the defect's site. At a charge of +1, it has 1 P at 1.64 Å, 1 S at 1.87 Å, 1 Li at 2.09 Å and 1 Ag at 2.33 Å, where S had 1 P at 2.06 Å, 2 Ag at 2.53 Å and 1 Li at 2.54 Å (of which 1 Ag is now 4.15 Å away), and lies 1.0 Å off the site, and one Ag atom has moved 0.7 Å away from the defect's site.", "These energies put the crystal 22 meV per atom above its competing phases of other formulas, which is within the functional's error, so it is taken as level with them, which narrows the chemical potentials' range or fixes them.", "These further numbers aren't settled. A state at a charge of 0 isn't counted, since a carrier might trap itself more deeply. If it is counted, then by r²SCAN's own states, at +1, 0 and −1, (0/−1) lies 0.29 eV above the valence-band top. A carrier in a wide orbital is counted from its band edge there, and moves with it from r²SCAN to HSE06. The energy of a hole in a wide orbital depends on the cell. At its one k-point, the perfect crystal's highest filled level lies 0.01 eV below the valence-band top. At a charge of 0 the search for a trapped hole found one that is bound by 0.70 eV, but only 19% of it lies on its leading atom. The distortion that traps the hole costs 0.31 eV, so that its light would peak at 1.75 eV.", "Whether a charge more positive than 0 is stable isn't known, since that turns on an energy that this method can't give.", "These numbers aren't settled, and are only for information. With the Fermi level at the valence-band top, the formation energy came out at 3.06 eV at a charge of +1 and 3.09 eV or less at 0. A bound isn't a run's energy, but that of the next charge with a weakly bound carrier added.", "Only the nearest neighbours are listed, so longer bonds may be left out. HSE06 often makes so wide a gap too narrow, by a few tenths of an eV or, in the widest, by over 2 eV, so levels may lie further from one edge or both than is given, and one just inside the true gap may be missed. The edges' error also passes into the formation energies of charged states, and of those with a shallow or localised carrier."]}, "run_times": {"this_property": ["Our DFT code, r²SCAN single point (8 atoms, 75 k-points): 4 s on 4 vCPUs (AMD EPYC).", "Our DFT code, HSE06 single point with band energies (8 atoms, 75 k-points, bands at 3 k-points): 31 s on 16 vCPUs (AMD EPYC).", "Our DFT code, r²SCAN single point with band energies (8 atoms, 5×5×5 k-mesh, bands at 4 k-points): 5 s on 4 vCPUs (AMD EPYC).", "Our DFT code, r²SCAN DFPT Γ-point phonons, permittivity and Born charges with their ground state (8 atoms, 5×5×5 k-mesh, further k-points of its own for the field's response): 17 s on 16 vCPUs (AMD EPYC).", "pydefect, finite-size charge corrections, 11 runs: 2 to 3 s each on 4 vCPUs (AMD EPYC), summing to 27 s.", "Its runs, timed or not, include those on the perfect crystal, and any on an element, but not those behind its hull of competing phases."]}}